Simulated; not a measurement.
{"formula": "Y5RhAu2", "space_group": "Pbam", "property": "electric field gradients and quadrupole couplings", "method": {"name": "r²SCAN", "program": "dft", "known_error": "These runs use's own PAW data, which differ from the ground state's."}, "notes": ["The gradients are for atoms at rest. Vzz is the tensor's principal value of largest size. A coupling is the size of eQVzz/h, for the isotope's tabulated quadrupole moment Q (Stone, IAEA, INDC(NDS)-0833, 2021). A site's number counts its element's sites in the structure's order.", "Spin–orbit coupling is left out, which can move the gradients at and beside Au. In our tests it moved some heavy elements' by next to nothing, and Bi's in Bi₂Se₃ by over half."], "caution": "Some of these results are doubtful; see the notes after them.", "structure": {"cell": {"a": 7.34, "b": 11.593, "c": 4.746}, "sites": [["Y", "2a", 0, 0, 0], ["Y", "4g", 0.153, 0.2962, 0], ["Y", "4h", 0.182, 0.5871, 0.5], ["Rh", "2c", 0, 0.5, 0], ["Au", "4h", 0.0674, 0.8383, 0.5]], "relaxed_in": "r²SCAN", "starting_structure": "a calculated one from the Alexandria database"}, "values": {"sites": {"Y1": {"Vzz_1e21_V_per_m2": 7.13, "asymmetry": 0.19}, "Y2": {"Vzz_1e21_V_per_m2": 4.59, "asymmetry": 0.56}, "Y3": {"Vzz_1e21_V_per_m2": 3.07, "asymmetry": 0.91}, "Rh": {"Vzz_1e21_V_per_m2": 20.3, "asymmetry": 0.55}, "Au": {"Vzz_1e21_V_per_m2": -27.6, "asymmetry": 0.43, "Vzz_axis": "along c", "isotope": "197Au", "quadrupole_coupling_size_MHz": 365, "highest_NQR_line_MHz": 188}}}, "ground_state": {"method": "r²SCAN", "program": "dft", "energy_above_hull_meV_per_atom": 19, "magnetic_order": "none"}, "notes_on_the_results": {"notes": ["By Löwdin's projections in the DFT code, Au's d orbitals hold 9.56 electrons, and dxy + dx²−y² − (dxz + dyz)/2 − dz² is +0.02, with z along the axis of Vzz. These counts move charge from anions to cations, so they compare only between sites with like neighbours, and to about 0.03 electron. A positive imbalance makes Vzz more positive, but uneven p orbitals, which aren't counted, often outweigh it.", "The gradient at Au is less sure than the known error says. Those of linear gold(I) were 11 to 38% too small, and those of square-planar gold(III) up to 1.9 mm/s off, most of all where the measured one is near zero.", "At Y1, Y2, Y3 and Rh, a coarser mesh of k-points may change the gradient by up to a quarter, or by 0.04 × 10²¹ V/m² where it is small.", "Where the asymmetry is near 1, Vzz's sign and axis say little."]}, "run_times": {"this_property": ["r²SCAN single point with electric field gradients (16 atoms, 462 k-points): 3.8 min on 4 vCPUs (Intel Xeon).", "r²SCAN single point with electric field gradients on a coarser k-mesh as a check (16 atoms, 210 k-points): 57 s on 4 vCPUs (Intel Xeon).", "r²SCAN single point (16 atoms, 210 k-points): 28 s on 16 vCPUs (Intel Xeon).", "Together these used 26 vCPU-minutes."]}}